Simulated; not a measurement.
{"formula": "La5Ag3", "space_group": "P4/mmm", "property": "orbital make-up of the electronic states", "method": {"name": "r²SCAN, with Löwdin's projections of the states", "program": "our DFT code", "known_error": "In our tests on 61 crystals, our DFT code and VASP agreed within 0.05 eV on a centre and 1 point on a share nine times in ten, but another choice of orbitals often changes a share by 10 to 60% of itself, and typically moves a centre by 0.1 eV, or by 0.3 for an early metal's d and 0.7 for a metal's p."}, "notes": ["Our DFT code projects the states on free atoms' orbitals, made orthogonal by Löwdin's method, and our own script averages over energy, so counts and shares are approximate.", "A shell's centre is the mean energy of the middle 80% of its filled states, over all its element's atoms, and its marks are the means around their 10% and 90% points. Its count includes its share of the bonds, so a formally empty shell has one too.", "Energies are from the Fermi level, and states are counted down to −12 eV, or −17 for La 5d. A shell may have gaps between its marks, so its centre is a mean and needn't be a level. Weight in a distant band can pull a mark far out, and the centre too.", "Densities of states are of both spins, and are converged to about 5%, except beside narrow peaks and in dips. Those at the Fermi level are averaged over about 0.1 eV, so beside a steep edge they take in its tail.", "The rest of the states lies in shells that aren't named, such as most elements' outer s, or in no orbital, as between the atoms. Most metals' empty p shells aren't projected on, so their neighbours' counts and shares take in part of that weight.", "The d shell of La is wide enough to take in part of the neighbours' states, so its weight in the filled states and at the Fermi level can be too high.", "The f shell of La is empty in the free atom, so its count is mixed in from other states, and its weight in the filled states and at the Fermi level depends much on the projection.", "The remaining notes are on the crystal's structure and ground state.", "r²SCAN can give a metal moments that are too large, or that the real one lacks, and can choose the wrong order."], "caution": "The crystal's structure or ground state is in some doubt; see the notes after the results.", "values": {"filled_shells": {"La 5d": {"electrons_per_atom": 2.3, "centre_eV": -1.28, "lower_mark_eV": -3.9, "upper_mark_eV": -0.2}, "La 4f": {"electrons_per_atom": 0.1, "centre_eV": -1.09, "lower_mark_eV": -4.5, "upper_mark_eV": -0.1}, "Ag 4d": {"electrons_per_atom": 9.7, "centre_eV": -5.03, "lower_mark_eV": -5.2, "upper_mark_eV": -4.8}}, "states_at_the_fermi_level_per_eV_per_atom": 0.99, "mean_states_per_eV_per_atom_in_ranges_from_the_fermi_level": {"−1.5 to 0 eV": 0.88, "−0.3 to 0 eV": 0.89, "0 to 0.3 eV": 0.98, "0 to 1.5 eV": 1.44}, "shares_at_the_fermi_level_percent": {"La 5d": 73, "La 4f": 7, "Ag 4d": 3, "the rest": 17}, "states_at_the_fermi_level_per_eV_per_atom_of_its_element": {"La 5d": 1.16, "La 4f": 0.12, "Ag 4d": 0.073}}, "structure": {"cell": {"a": 3.83, "c": 16.703}, "sites": [["La", "1a", 0, 0, 0], ["La", "2g", 0, 0, 0.2257], ["La", "2h", 0.5, 0.5, 0.3878], ["Ag", "1b", 0, 0, 0.5], ["Ag", "2h", 0.5, 0.5, 0.1162]], "relaxed_in": "r²SCAN", "starting_structure": "a calculated one from the Alexandria database"}, "ground_state": {"method": "r²SCAN", "program": "our DFT code", "energy_above_hull_meV_per_atom": 5, "magnetic_order": "antiferromagnetic", "kind_of_order_is_decided_in_this_method": false}, "notes_on_the_results": {"notes": ["Within 1.5 eV of the Fermi level the density of states, per eV and atom and averaged over about 0.1 eV, is highest (3.43) at the upper end of that range. Within 1.5 eV of the Fermi level it is lowest (0.56) at the lower end of that range.", "The remaining notes are on the crystal's structure and ground state.", "The magnetic order is undecided, since the lowest states are too close to rank with confidence."]}, "run_times": {"this_property": ["Our DFT code, r²SCAN single point with density of states (16 atoms, 243 k-points, 867-point k-mesh for the density of states, spin-polarised): 2.3 min on 16 vCPUs (AMD EPYC)."]}}